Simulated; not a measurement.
{"formula": "Cs2La2CeSe6", "space_group": "C2/m", "property": "effective masses", "method": {"name": "r²SCAN+rVV10 without spin–orbit coupling or phonons, as the bare bands' conductivity masses, averaged over each edge's carriers at 300 K", "program": "Our DFT code and BoltzTraP2 26.3.1"}, "notes": ["A carrier's mass is the harmonic mean over directions.", "The distance to the next band is the least at one k-point, among the states within 0.1 eV of the edge.", "A density-of-states mass gives the effective density of states at 300 K, and can lie under the conductivity mass where a band isn't parabolic.", "Values are capped at 50 mₑ. A heavier mass is only rough, and the interpolation's noise can make it far too light.", "Coordinates of k are in the reciprocal axes of the conventional cell.", "The remaining notes are on the crystal's structure and ground state.", "r²SCAN leaves the 4f electron of trivalent Ce at the Fermi level, which can make an insulator a metal. A partly filled 4f shell has several states in r²SCAN, and a calculation can end in one that is up to 0.1 eV per atom above the lowest.", "The gap in r²SCAN+rVV10 is typically 20 to 30% too narrow, by our tests."], "caution": "Some of these results are doubtful; see the notes after them.", "structure": {"cell": {"a": 7.567, "b": 13.026, "c": 8.796, "beta": 106.97}, "sites": [["Cs", "4g", 0, 0.1704, 0], ["La", "4h", 0, 0.3339, 0.5], ["Ce", "2c", 0, 0, 0.5], ["Se", "4i", 0.2533, 0, 0.3136], ["Se", "8j", 0.2228, 0.16, 0.6865]], "relaxed_in": "r²SCAN+rVV10", "starting_structure": "a calculated one from the Alexandria database"}, "values": {"electron_mass_mₑ": "over 50", "electron_masses_by_direction_mₑ": {"along b": "over 50", "along a": "over 50", "normal to the ab plane": "over 50"}, "electron_density_of_states_mass_mₑ": 32, "effective_density_of_conduction_states_at_300_K_per_cm3": 4.5e+21, "conduction_bottom_at": "zone-boundary point k = (0.5, 0.5, −0.5)", "distance_to_the_next_conduction_band_eV": 0.14, "hole_mass_mₑ": 1.9, "hole_masses_by_direction_mₑ": {"at 14° from a": 1.3, "along b": 1.7, "at 14° from the normal to the ab plane": 5.0}, "hole_density_of_states_mass_mₑ": 3.3, "effective_density_of_valence_states_at_300_K_per_cm3": 1.5e+20, "valence_top_at": "zone-boundary point k = (0, 1, 0)", "distance_to_the_next_valence_band_eV": 0.0}, "ground_state": {"method": "r²SCAN+rVV10", "program": "our DFT code", "energy_above_hull_meV_per_atom": 49, "magnetic_order": "none"}, "repeats": [{"of": "a calculation of effective masses", "report": ["Carrier masses, on the structure that our DFT code relaxed, by BoltzTraP2 on VASP's bands in r²SCAN+rVV10 without spin–orbit coupling, whose gap is 1.19 eV. They are averaged over the carriers in all of a band edge's valleys at 300 K, with one relaxation time. Below, k is in the reciprocal axes of the conventional cell. The figures below are only a guide, and don't count as a repeat, whether they agree or not.", "Electrons, whose edge lies at the zone-boundary point k = (0.5, 0.5, −0.5): 5000 mₑ along b, 5200 along a and 55000 normal to the ab plane, with a harmonic mean of 7300. Their band comes within 0.02 eV of that edge at the zone-boundary point k = (0, 1, 0), where the gap counts as direct. Their density-of-states mass, with all bands and valleys, is 31.7 mₑ. At the edge's own wavevector, the next band lies 0.15 eV higher. Among the states within 0.1 eV of the edge, that vertical distance is no smaller.", "Holes, whose edge lies at the zone-boundary point k = (0, 1, 0): 1.27 mₑ at 14° from a, 1.66 along b and 4.96 at 14° from the normal to the ab plane, with a harmonic mean of 1.89. Their density-of-states mass, with all bands and valleys, is 3.25 mₑ. At the edge's own wavevector, the next band lies 0.28 eV lower. Among the states within 0.1 eV of the edge, that vertical distance falls to about 0.08 eV.", "A mass over 50 mₑ is only rough, and the interpolation's noise can make it far too light.", "The interpolation failed this tool's checks on a uniform k-mesh of 180 points, so these masses are from one of 360, with any finer points near the band edges.", "Each run chooses its own uniform k-mesh, which here has 360 points, so part of any difference from another run may be the mesh's.", "VASP's mean masses are over 50 mₑ for electrons and 1.89 for holes. These masses aren't settled, since they fail this tool's usual checks: the electrons' interpolated slopes are too far from the calculated ones."], "run_times": {"this_calculation": ["BoltzTraP2, band interpolation and Boltzmann transport (11 atoms, 13 bands, 575 irreducible k-points): 9 s on 4 vCPUs (AMD EPYC).", "BoltzTraP2, band interpolation and Boltzmann transport (11 atoms, 13 bands, 1,594 irreducible k-points): 1.7 min on 32 vCPUs (AMD EPYC)."]}}], "notes_on_the_results": {"notes": ["The conduction band comes within 0.02 eV of its bottom at the zone-boundary point k = (0, 1, 0) too.", "Electrons, whose edge lies at the zone-boundary point k = (0.5, 0.5, −0.5): 4500 mₑ along b, 4600 along a and 58000 normal to the ab plane, with a harmonic mean of 6600. Their band comes within 0.02 eV of that edge at the zone-boundary point k = (0, 1, 0), where the gap counts as direct. Their density-of-states mass, with all bands and valleys, is 31.8 mₑ. At the edge's own wavevector, the next band lies 0.15 eV higher. Among the states within 0.1 eV of the edge, that vertical distance falls to about 0.14 eV.", "HSE06 puts the conduction bottom at zone-boundary point k = (0, 0, 0.5), so the electrons' masses may differ from these.", "With spin–orbit coupling the conduction bottom is at Γ, so the electrons' masses may differ from these.", "The gap of these bands, 1.20 eV, is well under HSE06's with spin–orbit coupling, 2.07, so their edges may be other states than the real ones, or have other shapes.", "The conduction band may be cerium's 4f, which r²SCAN misplaces.", "The remaining notes are on the crystal's structure and ground state.", "Its Ce comes out tetravalent, with no moment, which is doubtful in a compound without N, O, F or Cl: in our tests Ce was trivalent in all 30 such compounds that had a gap and a measured structure, though most of their formulas ask for that. So the real crystal, if it exists, may have moments on Ce, and then a narrower gap or none, whatever the method's usual error."], "on_the_method": {"known_error": "We have no test on bands as narrow as its electrons', whose masses depend strongly on the functional, and whose real carriers often hop as small polarons."}}, "run_times": {"this_property": ["Our DFT code, r²SCAN+rVV10 single point with band energies, 5 runs (11 atoms, 3×3×3 k-mesh): from 21 s (bands at 55 k-points) to 56 s (bands at 320 k-points) on 16 vCPUs (Intel Xeon), summing to 3.6 min.", "Our DFT code, r²SCAN+rVV10 single point with band energies (11 atoms, 3×3×3 k-mesh, bands at 1 k-point): 22 s on 4 vCPUs (Intel Xeon).", "BoltzTraP2, band interpolation and Boltzmann transport (11 atoms, 13 bands, 573 irreducible k-points): 15 s on 4 vCPUs (AMD EPYC).", "Together these used 60 vCPU-minutes."]}}